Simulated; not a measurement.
{"formula": "SrCu8As4", "space_group": "I4/m", "property": "plasma frequency and Fermi velocity", "method": {"name": "r²SCAN", "program": "The DFT code and BoltzTraP2 26.3.1", "known_error": "In our tests on 28 metals, its plasma frequencies missed the measured ones by 13% in the median and were mostly too high, most of all in the magnets Fe and FeSn, at 1.7 and 2.6 times the measured."}, "notes": ["BoltzTraP2 interpolated the bands from 1076 irreducible k-points. The sums over the Fermi surface are at 300 K, without spin–orbit coupling. The plasma frequency is Drude's, unscreened. All electrons are taken to have one mean free path λ, which isn't calculated. Correlations that make electrons heavier are left out."], "values": {"plasma_frequency_eV": 3.25, "rms_fermi_velocity_1e5_m_per_s": 4.77, "resistivity_times_mean_free_path_1e-16_ohm_m2": 23.2, "lowest_plasma_frequency_eV": 2.33, "highest_plasma_frequency_eV": 4.57, "resistivity_times_mean_free_path_along_best_axis_1e-16_ohm_m2": 12.3, "resistivity_times_mean_free_path_along_worst_axis_1e-16_ohm_m2": 42.0}, "structure": {"cell": {"a": 10.343, "c": 3.892}, "sites": [["Sr", "2a", 0, 0, 0], ["Cu", "8h", 0.0216, 0.3741, 0], ["Cu", "8h", 0.2104, 0.6761, 0], ["As", "8h", 0.249, 0.4321, 0]], "relaxed_in": "r²SCAN", "starting_structure": "a calculated one, made by putting other elements into a structure from the Materials Project or the Crystallography Open Database and relaxing it with the learned potential PET-OMat"}, "ground_state": {"method": "r²SCAN", "program": "dft", "energy_above_hull_meV_per_atom": 0, "magnetic_order": "none"}, "notes_on_the_results": {"notes": ["The plasma frequency is 2.33 eV in the ab plane and 4.57 along c, with a root mean square of 3.25. On their own k-mesh, these sums have 0.28 states per eV and atom at the Fermi level.", "The resistivity times λ is 42.0 × 10⁻¹⁶ Ω m² in the ab plane and 12.3 along c, with a harmonic mean of 23.2."]}, "run_times": {"this_property": ["r²SCAN single point with band energies, 8 runs (13 atoms, 320 k-points): from 11 s (bands at 56 k-points) to 42 s (bands at 320 k-points) on 16 vCPUs (AMD EPYC), summing to 3.0 min.", "BoltzTraP2, band interpolation and Boltzmann transport, 4 runs (13 atoms, 6 bands): from 3 s (56 irreducible k-points) to 8 s (1,076 irreducible k-points) on 4 vCPUs (AMD EPYC), summing to 18 s.", "Together these used 49 vCPU-minutes."]}}